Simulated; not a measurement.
{"formula": "CrNi12Al3", "space_group": "P4/mmm", "property": "relaxed structure and formation energy", "method": {"name": "r²SCAN", "program": "dft", "known_error": "On magnetic metals in our tests, it missed measured formation enthalpies by 0.08 eV per atom and volumes by 2% on average. Its competing phases and elements may have used any of our builds. Put on one zero, their energies agreed within 0.13 meV per atom in nine of ten, but about one magnetic run in fifty ended in another state."}, "notes": ["A learned potential took the relaxation's first steps, and DFT finished it. No distortion of lower symmetry was looked for, except any that an order of spins or orbitals brings, so the crystal may be unstable against one.", "The hull is built from a list of measured and predicted phases of these elements, in the same method. Most of those were relaxed by a learned potential and then loosely by DFT, which in a few left the potential's cell as it was.", "In our tests the cohesive energies of 22 transition metals missed by 0.4 eV per atom on average, and a compound carries its elements' errors in proportion.", "The states at the Fermi level are averaged over about 0.1 eV.", "A label such as Ni1 counts that element's sites, in the structure's order.", "The formation energy is relative to antiferromagnetic bcc Cr, ferromagnetic fcc Ni and fcc Al.", "Our list of phases has no other structure of this formula, so none was compared.", "r²SCAN puts the magnetic metals Cr, Fe and Co too low in energy beside many of their compounds, so one that has been made can seem unstable, most of all where that element is among its competing phases. In our tests, the formation energies of CoSb, Co₂P, Zr₂Co, HfCo₂, FeGe, FeSi and Cr₃Si lay about 0.1 to 0.2 eV per atom above measured ones, but those of Pt's alloys with Cr or Fe (CrPt₃, FePt, FePt₃ and Fe₃Pt) lay about as far below.", "r²SCAN can give a metal moments that are too large, or that the real one lacks, and can choose the wrong order."], "structure": {"cell": {"a": 3.523, "c": 14.093}, "sites": [["Cr", "1a", 0, 0, 0], ["Ni", "1c", 0.5, 0.5, 0], ["Ni", "1d", 0.5, 0.5, 0.5], ["Ni", "2h", 0.5, 0.5, 0.2494], ["Ni", "4i", 0, 0.5, 0.124], ["Ni", "4i", 0, 0.5, 0.3749], ["Al", "1b", 0, 0, 0.5], ["Al", "2g", 0, 0, 0.2512]], "relaxed_in": "r²SCAN", "before_relaxation": {"source": "a calculated one, made by putting other elements into a structure from the Materials Project or the Crystallography Open Database and relaxing it with the learned potential PET-OMat", "space_group": "P4/mmm", "cell": {"a": 3.546, "c": 14.181}, "sites": [["Cr", "1a", 0, 0, 0], ["Ni", "1c", 0.5, 0.5, 0], ["Ni", "1d", 0.5, 0.5, 0.5], ["Ni", "2h", 0.5, 0.5, 0.248], ["Ni", "4i", 0, 0.5, 0.1216], ["Ni", "4i", 0, 0.5, 0.3743], ["Al", "1b", 0, 0, 0.5], ["Al", "2g", 0, 0, 0.2504]]}}, "values": {"formation_energy_eV_per_atom": -0.316, "energy_above_hull_meV_per_atom": 2, "cohesive_energy_eV_per_atom": 4.7, "band_gap_eV": 0.0, "states_at_fermi_level_per_eV_per_atom": 0.67, "unenhanced_sommerfeld_coefficient_mJ_per_K2_per_mol_of_atoms": 1.58, "density_g_per_cm3": 7.95, "volume_Å3_per_atom": 10.93, "magnetic_order": "ferrimagnetic", "kind_of_order_is_decided_in_this_method": true, "net_moment_μB_per_formula_unit": 0.58, "dimensions_of_bonding": 3, "is_polar": false, "nearest_neighbours_Å": {"Cr–Ni": 2.48, "Ni–Al": 2.48, "Ni–Ni": 2.48}, "neighbours": {"Cr": "12 Ni (8 at 2.48 and 4 at 2.49 Å) [cuboctahedron]", "Ni1": "8 Ni at 2.48 Å and 4 Cr at 2.49 Å [cuboctahedron]", "Ni2, Ni3 and Ni5": "4 Al at 2.48 to 2.49 Å and 8 Ni at 2.49 to 2.50 Å [cuboctahedron]", "Ni4": "2 Cr at 2.48 Å, 8 Ni (2 at 2.48, 4 at 2.49 and 2 at 2.50 Å) and 2 Al at 2.51 Å [cuboctahedron]", "Al1 and Al2": "12 Ni at 2.48 to 2.51 Å [cuboctahedron]"}, "shortest_distances_of_other_pairs_Å": {"Al–Al": 3.51, "Cr–Cr": 3.52, "Cr–Al": 3.54}, "lowest_mixture_of_other_formulas": [{"formula": "Ni3Al", "space_group": "Pm-3m", "share_of_atoms": 0.75, "formation_energy_eV_per_atom": -0.424, "structure_is_from": "the Materials Project"}, {"formula": "Ni", "share_of_atoms": 0.188}, {"formula": "Cr", "share_of_atoms": 0.062}], "energy_above_that_mixture_meV_per_atom": 2}, "notes_on_the_results": {"notes": ["The relaxed crystal is itself among the listed phases, one from Alexandria."]}, "run_times": {"relaxation_and_ground_state": ["The learned potential PET-OMat, first guess at the structure, which DFT may not use (16 atoms): 6 s on 4 vCPUs (Intel Xeon).", "r²SCAN single point, 10 runs: from 10 s (16 atoms, 256 k-points, light settings) to 18 min (32 atoms, 676 k-points, spin-polarised) on 4 vCPUs (Intel Xeon), summing to 41 min.", "r²SCAN single point, 7 runs (spin-polarised): from 19 s (16 atoms, 256 k-points, light settings) to 2.7 min (32 atoms, 128 k-points, light settings) on 16 vCPUs (AMD EPYC), summing to 8.3 min.", "r²SCAN relaxation (16 atoms, 256 k-points, spin-polarised, 5 steps): 45 s on 4 vCPUs (AMD EPYC 9R45).", "r²SCAN relaxation, 2 runs (spin-polarised, 4 steps): 16 s (16 atoms, 256 k-points) and 5.4 min (32 atoms, 676 k-points) on 16 vCPUs (AMD EPYC).", "r²SCAN single point with band energies (16 atoms, 1,176 k-points, bands at 141 k-points, spin-polarised): 4 s on one H100 GPU.", "Together these used 6.5 vCPU-hours and 4 s of an H100."]}}